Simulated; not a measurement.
{"formula": "Li7NpO6", "space_group": "R3", "property": "Bader charges", "method": {"name": "r²SCAN+U (U = 1 eV on Np), with Bader's analysis of the density", "program": "our DFT code", "known_error": "In our tests on over 100 crystals, our DFT code's and VASP's mean charges of an element differed by 0.01 e in the median, and by about 0.3 e at most, in perchlorates, where our DFT code's match a calculation with all the electrons."}, "notes": ["A Bader charge is not an oxidation state: in a salt it's usually smaller, and in an alloy it also counts how the atoms share the space.", "Our own script averages the atoms' charges, and gives any maximum of the density on a bond between two like atoms of a non-metal or metalloid to those atoms.", "The values leave out spin–orbit coupling.", "The remaining notes are on the crystal's structure and ground state.", "The ground state's moments on neptunium are the spins alone, without the orbital moments that spin–orbit coupling brings. The real moments on neptunium, and their order, may be quite different, or they may vanish.", "With spin–orbit coupling a gap in r²SCAN+U is usually too narrow, so it needn't be nearer the real one than the gap without.", "r²SCAN+U can choose the wrong magnetic order, or give one to a crystal that really has none."], "caution": "The crystal's structure or ground state is in some doubt; see the notes after the results.", "structure": {"cell": {"a": 5.612, "c": 15.523}, "sites": [["Li", "3a", 0, 0, 0], ["Li", "9b", 0.003, 0.3867, 0.4732], ["Li", "9b", 0.0134, 0.7259, 0.567], ["Np", "3a", 0, 0, 0.3551], ["O", "9b", 0.0432, 0.6773, 0.1081], ["O", "9b", 0.046, 0.3429, 0.9355]], "relaxed_in": "r²SCAN+U (U = 1 eV on Np)", "starting_structure": "a calculated one from the Alexandria database"}, "values": {"mean_charges_e": {"Li": 0.88, "Np": 2.6, "O": -1.46}, "mean_basin_volumes_Å3": {"Li": 3.0, "Np": 15.2, "O": 17.5}}, "ground_state": {"method": "r²SCAN+U", "program": "our DFT code", "energy_above_hull_meV_per_atom": 37, "magnetic_order": "ferromagnetic", "kind_of_order_is_decided_in_this_method": false}, "notes_on_the_results": {"notes": ["The remaining notes are on the crystal's structure and ground state.", "The magnetic order is undecided, since the lowest states are too close to rank with confidence.", "The gap depends on the order: in r²SCAN+U and on the same k-points, another state, with opposed spins and no net moment, has a gap that is 0.06 eV wider."]}, "run_times": {"this_property": ["Our DFT code, r²SCAN+U single point with Bader charges (14 atoms, 400 k-points, spin-polarised): 36 s on 16 vCPUs (Intel Xeon)."]}}